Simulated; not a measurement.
{"fragment": "Mo(CH2CHCH2)4", "formula": "MoC12H20", "covered_by": "NH*, 16 in the cell, or 9.1 a nm²", "face": "Mo(110)", "about": "Part of a network of reactions for the thermal atomic layer deposition of Mo on itself. The slab was cut from the crystal at rev-vdW-DF2's lattice (a = 3.149 Å), and is 6.7 Å thick, with its lowest 50% of atoms held. In rev-vdW-DF2's tests of this slab with Cl, CO and an adatom, a finer k-mesh than the energies' moved an energy of adsorption by up to 0.03 eV (1.5%), a wider cell (where the site was the same) by 0.02 eV (0.8%), and more held layers by 0.02 eV (0.9%), where the percentages are of those energies' mean size. ", "method": "Plane-wave PAW DFT in our DFT code. rev-vdW-DF2 made the structures and vibrations, from starts that learned potentials proposed, and r²SCAN+rVV10, optB88-vdW and RPBE are single points on those structures. optB88-vdW is close kin to rev-vdW-DF2, so their agreement shows little. RPBE has no dispersion, so it binds large fragments too weakly, to the slab and to each other. A star marks what is adsorbed. Energies are electronic, with no zero-point energy unless they say so. PET-MAD ran with D3 dispersion. The slab is Mo100, with its lowest 50 atoms held, in a cell of 1.75 nm² by 27.5 Å, with a dipole correction. Its k-mesh is 2×2 shifted for structures and 3×3 for energies, which are extrapolated from a Gaussian smearing of 0.2 eV. Each energy had a search for lower electronic states. rev-vdW-DF2's also tested for a magnet, and the other methods have spin only where it found one. In a bond or a structure the slab's atoms are marked (s) and the layer's (l), and z is from the slab's highest atom under the layer alone. Atoms count as bonded within 1.22 times the sum of their covalent radii plus 0.1 Å, and hollows of different stacking aren't told apart. Wavenumbers are with the slab held still, so by the reduced mass the stretch of a bond to one of its atoms is too low, by up to about half where that atom is much the lighter. The layer is held still too, so the stretch of a heavy atom's bond to one of its light atoms can be several times too low. The layer's copies are spectators, and whatever the equation names is added to them. Every structure has that same count, which stay whole on the slab but are arranged anew, and its energy is taken against the layer alone, as its own search arranged it, which needn't be the lowest way. What is added can squeeze the spectators into the rest of a small cell, which can cost more than on a wide face at this coverage. Only a metal atom that is added, bare or in a complex, may bond to spectators, and not if one of its ligands is their like. Any other bond to one counts as another species, and so as another step. Whether such a layer would form, or last at a process's temperature, isn't tested here.", "the_layer_alone_in_rev-vdW-DF2": {"copies_by_their_bonds": {"N to 3 Mo": 11, "N to 4 Mo": 5}}, "known_errors": ["Against 9 binding energies of H, O and small molecules on Ru, Rh and Ir, derived from measurements, the mean absolute error was 0.33 eV (29% of the mean size) in rev-vdW-DF2, 0.49 (43%) in r²SCAN+rVV10, 0.33 (29%) in optB88-vdW and 0.29 (25%) in RPBE. In rev-vdW-DF2, all of them were too strong. RPBE's error is mostly that of NH₃ and two alkanes, which it binds too weakly or not at all. In rev-vdW-DF2, 7 differences between them of over 0.2 eV (0.61 on average) were 25% off, and 100% had the right sign. So rev-vdW-DF2 missed our pass mark (0.2 eV and 25%, with differences under 50% off and 85% right in sign). Trends between faces are barely tested. No measured case had a halogen, a precursor or a large ligand, or was on Mo or a compound.", "In all 26 whole reactions that were checked against tabulated enthalpies (of metal halides, carbonyls and RuO₄), all four methods put the way from the gaseous precursor to the film too far uphill, by a mean 1.6 to 1.9 eV a molecule (47% to 57% of the mean size). Their spread doesn't show this error, and how it's shared among the steps is unknown.", "That check is of clean faces. Among spectators only two values were checked, water's binding among O on Ru and CO's barrier to burning among O on Rh (with 0.44 of a layer, against the measured 0.5), and the mean absolute error was 0.18 eV (20% of the mean size) in rev-vdW-DF2, 0.33 (37%) in r²SCAN+rVV10, 0.18 (21%) in optB88-vdW and 0.27 (30%) in RPBE. These are too few for a pass.", "A lower arrangement may exist. A fragment that is no step's reactant has seldom had such a start.", "Of 161 random states and tops on covered faces, a search twice as long from another seed found one lower by over 0.1 eV for 29 (18%), by 1.12 eV at most, and only a higher one for 25. It found one for 1 of the 2 that had none.", "In 14 random cases with no spin in the narrower cells, VASP's r²SCAN+rVV10 gave the saddles' heights over their two ends within 0.008 eV of this program's on average (1.0% of their mean size), and 0.04 eV at worst."], "search": "The learned potential PET-MAD relaxed 56 starts, and then 32 changes to the lowest. The starts brought the free molecule down onto the layer or into a hole in it, or took its poses from the clean face, so a lower form may lie behind a barrier. Some were set aside, as it broke up (1 start). Another learned potential relaxed the lowest again. DFT relaxed 5 of the proposed structures.", "reaction": "Mo(CH2CHCH2)4(g) → Mo(CH2CHCH2)4*", "its_energy_eV": {"covered": {"rev-vdW-DF2": -1.42, "r²SCAN+rVV10": -1.96, "optB88-vdW": -1.2, "RPBE": 1.26, "range": "3.22 eV, 221% of their mean size (0.76 eV without RPBE)", "signs": "differ, but only by RPBE's"}, "clean": {"rev-vdW-DF2": -2.42, "r²SCAN+rVV10": -2.95, "optB88-vdW": -2.16, "RPBE": -0.26}}, "rise_from_the_clean_face_eV": {"rev-vdW-DF2": 1.0, "r²SCAN+rVV10": 0.99, "optB88-vdW": 0.96, "RPBE": 1.52, "range": "0.56 eV, 50% of their mean size (0.04 eV without RPBE)", "signs": "agree"}, "in_rev-vdW-DF2": {"bonded": "C to 2 Mo; C to 1 Mo (×2); C to 3 Mo (×2); H to 1 Mo (×2)", "bonded_on_the_clean_face": "C to 3 Mo (×3); C to 1 Mo (×2); H to 1 Mo (×3); C to 2 Mo", "bonds_to_the_slab_Å": {"C2–Mo(s)": [2.39, 2.42], "C5–Mo(s)": [2.32], "C7–Mo(s)": [2.32, 2.52, 2.55], "C13–Mo(s)": [2.2], "H14–Mo(s)": [2.14], "C15–Mo(s)": [2.29, 2.52, 2.52], "H17–Mo(s)": [2.09]}, "own_bonds_Å": {"Mo1–C2": 2.6, "Mo1–C5": 2.11, "C2–C5": 1.51, "C5–C7": 1.49, "Mo1–C10": 2.25, "C10–C13": 1.54, "C13–C15": 1.52, "Mo1–C18": 2.23, "Mo1–C21": 2.24, "C18–C21": 1.42, "Mo1–C23": 2.26, "C21–C23": 1.42, "Mo1–C26": 2.26, "Mo1–C29": 2.25, "C26–C29": 1.42, "Mo1–C31": 2.27, "C29–C31": 1.42}, "bader_charge_e": -1.73, "bader_charges_e": {"Mo1": 1.43, "C2": -0.41, "C5": -0.31, "C7": -0.39, "C10": -0.26, "C13": -0.29, "C15": -0.41, "C18": -0.2, "C21": -0.11, "C23": -0.2, "C26": -0.2, "C29": -0.11, "C31": -0.2}, "work_function_eV": {"the_layer_alone": 3.08, "with_it": 3.33}, "wavenumbers_cm-1": "39 50 73 95 107 129 135 148 203 209 227 237 284 288 299 321 343 354 359 366 374 377 387 400 425 440 453 501 533 561 566 589 609 658 664 684 719 741 749 756 776 825 839 846 866 881 885 896 899 904 923 941 970 989 999 1002 1008 1018 1060 1097 1098 1108 1164 1171 1183 1193 1212 1230 1236 1311 1326 1369 1375 1397 1401 1442 1444 1459 1466 2532 2609 2661 2827 2842 2853 2899 2912 2915 2970 2970 2990 2991 2992 3055 3062 3072 3075 3082 3087", "to_the_nearest_spectators_Å": ["H12–H(l) 2.38", "H9–N(l) 2.39", "H9–N(l) 2.49"], "structure_Å": "Mo1 0.00 0.00 3.93; C2 0.57 1.40 1.81; H3 0.73 2.42 2.20; H4 1.38 0.72 2.16; C5 -0.80 0.90 2.19; H6 -0.95 -0.18 1.86; C7 -1.96 1.72 1.76; H8 -2.93 1.28 2.08; H9 -1.92 2.74 2.19; C10 1.31 -1.53 2.93; H11 1.70 -2.23 3.69; H12 2.20 -1.00 2.53; C13 0.64 -2.35 1.80; H14 1.05 -3.41 1.90; C15 -0.87 -2.47 1.66; H16 -1.47 -1.88 2.37; H17 -1.20 -3.53 1.86; C18 -0.61 -1.78 5.14; H19 0.13 -2.19 5.83; H20 -1.03 -2.52 4.45; C21 -1.39 -0.67 5.56; H22 -1.27 -0.23 6.55; C23 -2.17 -0.02 4.58; H24 -2.68 0.92 4.81; H25 -2.66 -0.61 3.79; C26 1.92 0.38 5.07; H27 2.38 -0.46 5.59; H28 2.57 0.90 4.35; C29 0.86 1.09 5.69; H30 0.51 0.81 6.68; C31 0.16 2.04 4.90; H32 -0.75 2.50 5.31; H33 0.73 2.69 4.22; Mo(s) -0.82 1.00 -0.12; Mo(s) 1.93 0.99 -0.12; Mo(s) -3.53 0.97 -0.11; Mo(s) -1.84 3.52 0.00; Mo(s) 0.15 -1.63 -0.22; Mo(s) 1.36 -4.16 -0.07; Mo(s) -1.35 -4.20 -0.11; Mo(s) -2.47 -1.68 -0.12; H(l) 4.12 -2.37 2.20; N(l) -3.20 4.49 1.19; N(l) -0.46 4.52 1.23"}, "run_times": ["a search for a fragment's layers with the learned potential PET-MAD (158 atoms): 1,638 s on 16 vCPUs (AMD EPYC).", "anneals by molecular dynamics, and relaxations with a learned potential, and not DFT (132 atoms): 91 s on one shared H100.", "relaxations with a learned potential, and not DFT, 2 runs (132 to 165 atoms): 2 to 3 s each on one shared H100.", "rev-vdW-DF2 relaxation of a slab in our DFT code, 10 runs (132 to 165 atoms): 108 to 2,821 s each on 16 vCPUs (AMD EPYC, Intel Xeon).", "rev-vdW-DF2 single point on a slab in our DFT code, with a search for lower electronic states, 2 runs (132 atoms): 95 to 400 s each on 16 vCPUs (AMD EPYC).", "a search for a fragment's poses with the learned potential PET-MAD (133 atoms): 1,931 s on 16 vCPUs (AMD EPYC).", "a search for a fragment's poses among spectators with the learned potential PET-MAD (165 atoms): 760 s on 16 vCPUs (AMD EPYC).", "a run of our DFT code that needed more memory, 2 runs (132 to 165 atoms): 320 to 400 s each on 16 vCPUs (AMD EPYC, Intel Xeon).", "rev-vdW-DF2 single point on a slab in our DFT code, with a search for lower electronic states, 2 runs (132 to 165 atoms): 341 to 460 s each on 32 vCPUs (AMD EPYC, Intel Xeon).", "r²SCAN+rVV10 single point on a slab in our DFT code, with a search for lower electronic states, 2 runs (132 to 165 atoms): 419 to 609 s each on 16 vCPUs (AMD EPYC).", "optB88-vdW single point on a slab in our DFT code, with a search for lower electronic states, 2 runs (132 to 165 atoms): 213 to 215 s each on 16 vCPUs (AMD EPYC).", "RPBE single point on a slab in our DFT code, with a search for lower electronic states, 2 runs (132 to 165 atoms): 115 to 140 s each on 16 vCPUs (AMD EPYC).", "rev-vdW-DF2 force constants of an adsorbate by finite differences in our DFT code, 6 runs (165 atoms): 1,440 to 3,015 s each on 16 vCPUs (AMD EPYC, Intel Xeon)."]}